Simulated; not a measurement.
{"formula": "Pb2GdTaO6", "space_group": "C2/m", "property": "band gap", "method": {"name": "HSE06, without phonons or spin–orbit coupling, but for the values that name the coupling", "program": "dft", "known_error": "In our tests on 25 oxides of early transition metals to which it gave 2 to 4 eV, HSE06 missed the measured gap, mostly an edge of absorption, by 0.4 eV on average, and was usually too wide."}, "notes": ["The least direct gap is taken within one spin.", "That is with the moments along c, and is only an estimate, since a magnet's band edges may be other states in the two methods.", "Coordinates of k are in the reciprocal axes of the conventional cell.", "The remaining notes are on the crystal's structure and ground state.", "r²SCAN can choose the wrong magnetic order, or give one to a crystal that really has none."], "caution": "The crystal's structure or ground state is in some doubt; see the notes after the results.", "structure": {"cell": {"a": 10.061, "b": 5.882, "c": 6.027, "beta": 124.7}, "sites": [["Pb", "4i", 0.2446, 0, 0.716], ["Gd", "2a", 0, 0, 0], ["Ta", "2d", 0, 0.5, 0.5], ["O", "4i", 0.2714, 0, 0.187], ["O", "8j", 0.0557, 0.2607, 0.3273]], "relaxed_in": "r²SCAN", "starting_structure": "a calculated one from the Open Quantum Materials Database"}, "values": {"band_gap_eV": 2.96, "gap_type": "indirect", "valence_top_at": "zone-boundary point k = (0.5, 0.5, −0.5)", "conduction_bottom_at": "zone-boundary point k = (1, 0, 0)", "least_direct_gap_eV": 3.17, "least_direct_gap_at": "zone-boundary point k = (1, 0, 0)", "band_gap_with_spin_orbit_eV": 2.67}, "ground_state": {"method": "r²SCAN", "program": "dft", "energy_above_hull_meV_per_atom": 69, "band_gap_eV": 2.37, "band_gap_with_spin_orbit_eV": 2.08, "magnetic_order": "ferromagnetic", "kind_of_order_is_decided_in_this_method": false}, "notes_on_the_results": {"notes": ["Both edges belong to the majority spin.", "The gap with spin–orbit coupling is HSE06's, less the 0.29 eV that the coupling takes from the gap in r²SCAN on this structure.", "The remaining notes are on the crystal's structure and ground state.", "The magnetic order is undecided, since the lowest states are too close to rank with confidence."]}, "run_times": {"this_property": ["HSE06 single point with band energies (10 atoms, 48 k-points, bands at 3 k-points, spin-polarised): 17 s on 16 vCPUs (Intel Xeon)."]}}